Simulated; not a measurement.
{"formula": "LaNiO2", "space_group": "P4/mmm", "property": "a first look at the mean thermal expansion and, from orthorhombic up, each axis's", "method": {"name": "quasi-harmonic phonons in a learned potential, starting from the crystal as relaxed in r²SCAN+U (U = 2.4 eV on Ni)", "program": "the learned potential PET-OMat", "settings": {"potential": "PET-OMat"}, "in_general": "The potential, not DFT, relaxes the crystal, whose phonons are calculated with it pulled and pushed. Grüneisen's relation gives the expansion, at the volume of 0 K. A potential's phonons can change erratically with strain. Which axis expands most is often wrong. The potential gives the forces and stresses. Our own scripts relax the crystal and take its compliance and force constants by finite differences, phonopy interpolates those, and the scripts sum over the modes."}, "caution": "Some of these results are doubtful; see the notes after them.", "structure": {"cell": {"a": 3.984, "c": 3.339}, "sites": [["La", "1a", 0, 0, 0], ["Ni", "1d", 0.5, 0.5, 0.5], ["O", "2e", 0, 0.5, 0.5]], "relaxed_in": "r²SCAN+U (U = 2.4 eV on Ni)", "starting_structure": "a calculated one from the Materials Project"}, "values": {"mean_linear_thermal_expansion_at_300_K_by_a_learned_potential_in_10⁻⁶/K": null, "mean_linear_thermal_expansion_from_300_to_1000_K_by_a_learned_potential_in_10⁻⁶/K": null, "mean_Grüneisen_parameter_at_300_K_by_a_learned_potential": null, "thermal_pressure_coefficient_at_300_K_by_a_learned_potential_in_MPa/K": null, "Reuss_bulk_modulus_at_300_K_by_a_learned_potential_in_GPa": null, "heat_capacity_at_constant_pressure_at_300_K_by_a_learned_potential_in_J/(K·mol_of_atoms)": null, "thermal_expansion_along_a_at_300_K_by_a_learned_potential_in_10⁻⁶/K": null, "thermal_expansion_along_b_at_300_K_by_a_learned_potential_in_10⁻⁶/K": null, "thermal_expansion_along_c_at_300_K_by_a_learned_potential_in_10⁻⁶/K": null}, "notes_on_the_results": {"notes": ["Thermal expansion, quasi-harmonic to first order, in the learned potential PET-OMat, which learned PBE: not settled, since on a structure that the potential relaxed and DFT didn't, the crystal's phonons, averaged over its pulls and pushes, have an imaginary mode of 32i cm⁻¹ at q = (0.03, 0.03, 0.03), which has 100% of its kinetic energy on O. It may be unstable, or turn so under a slight strain, but a potential can also invent such a mode. Here q is in the reciprocal axes of the conventional cell."]}, "run_times": {"this_calculation": ["The learned potential PET-OMat, relaxation (4 atoms): 8 s on 4 vCPUs (Intel Xeon).", "The learned potential PET-OMat, relaxation, and quasi-harmonic phonons in supercells (4-atom unit cell): 56 s on 4 vCPUs (Intel Xeon).", "Together these used 4.3 vCPU-minutes."]}}